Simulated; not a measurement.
{"formula": "VPd8Cu2", "space_group": "C2/m", "property": "Bader charges", "method": {"name": "r²SCAN, with Bader's analysis of the density", "program": "our DFT code", "known_error": "In our tests on over 100 crystals, our DFT code's and VASP's mean charges of an element differed by 0.01 e in the median, and by about 0.3 e at most, in perchlorates, where our DFT code's match a calculation with all the electrons."}, "notes": ["Sites are numbered by element in the order of the structure's list, and are given only where an element's atoms differ by 0.05 e or more.", "A Bader charge is not an oxidation state: in a salt it's usually smaller, and in an alloy it also counts how the atoms share the space.", "Our own script averages the atoms' charges, and gives any maximum of the density on a bond between two like atoms of a non-metal or metalloid to those atoms.", "Electrons between the atoms, as in an electride, count as an atom's unless the density has a maximum there.", "The remaining notes are on the crystal's structure and ground state.", "r²SCAN can give a metal moments that are too large, or that the real one lacks, and can choose the wrong order."], "values": {"mean_charges_e": {"V": 1.32, "Pd": -0.23, "Cu": 0.26}, "charges_of_unlike_sites_e": {"Pd1": -0.21, "Pd2": -0.2, "Pd3": -0.27, "Pd4": -0.23}, "mean_basin_volumes_Å3": {"V": 9.8, "Pd": 15.4, "Cu": 11.4}}, "structure": {"cell": {"a": 13.706, "b": 3.904, "c": 6.077, "beta": 106.12}, "sites": [["V", "2a", 0, 0, 0], ["Pd", "4i", 0.0956, 0, 0.4532], ["Pd", "4i", 0.1807, 0, 0.9153], ["Pd", "4i", 0.3616, 0, 0.8128], ["Pd", "4i", 0.455, 0, 0.2686], ["Cu", "4i", 0.2738, 0, 0.3644]], "relaxed_in": "r²SCAN", "starting_structure": "a calculated one from the Alexandria database"}, "ground_state": {"method": "r²SCAN", "program": "our DFT code", "energy_above_hull_meV_per_atom": 20, "magnetic_order": "ferromagnetic"}, "run_times": {"this_property": ["Our DFT code, r²SCAN single point with Bader charges (11 atoms, 640 k-points, spin-polarised): 1.8 min on 16 vCPUs (AMD EPYC)."]}}